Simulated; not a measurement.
{"formula": "CsPdPu2S4", "space_group": "Cmcm", "property": "Bader charges", "method": {"name": "r²SCAN, with Bader's analysis of the density", "program": "our DFT code", "known_error": "In our tests on over 100 crystals, our DFT code's and VASP's mean charges of an element differed by 0.01 e in the median, and by about 0.3 e at most, in perchlorates, where our DFT code's match a calculation with all the electrons."}, "notes": ["Sites are numbered by element in the order of the structure's list, and are given only where an element's atoms differ by 0.05 e or more.", "A Bader charge is not an oxidation state: in a salt it's usually smaller, and in an alloy it also counts how the atoms share the space.", "Our own script averages the atoms' charges, and gives any maximum of the density on a bond between two like atoms of a non-metal or metalloid to those atoms.", "Electrons between the atoms, as in an electride, count as an atom's unless the density has a maximum there.", "The values leave out spin–orbit coupling.", "The remaining notes are on the crystal's structure and ground state.", "A partly filled 5f shell has several states in r²SCAN, and a calculation can end in one that is up to 0.1 eV per atom above the lowest, with another gap and another ranking of the magnetic orders. In our tests, r²SCAN's volumes for metals with moments on plutonium ran from 6% too small to 10% too large.", "The ground state's moments on plutonium are the spins alone, without the orbital moments that spin–orbit coupling brings. The real moments on plutonium, and their order, may be quite different, and in many such metals they vanish.", "DFT can miss strong correlation in the 5f bands of plutonium, so the real states at the Fermi level may be quite different.", "r²SCAN can give a metal moments that are too large, or that the real one lacks, and can choose the wrong order."], "caution": "The crystal's structure or ground state is in some doubt; see the notes after the results.", "values": {"mean_charges_e": {"Cs": 0.79, "Pd": 0.07, "Pu": 1.81, "S": -1.12}, "charges_of_unlike_sites_e": {"S1": -1.31, "S2": -0.94, "S3": -1.12}, "mean_basin_volumes_Å3": {"Cs": 33.5, "Pd": 19.4, "Pu": 20.7, "S": 27.6}}, "structure": {"cell": {"a": 4.066, "b": 14.314, "c": 14.061}, "sites": [["Cs", "4c", 0, 0.1076, 0.25], ["Pd", "4c", 0, 0.8353, 0.25], ["Pu", "8f", 0, 0.3665, 0.0627], ["S", "4a", 0, 0, 0], ["S", "4c", 0, 0.422, 0.25], ["S", "8f", 0, 0.2577, 0.6016]], "relaxed_in": "r²SCAN", "starting_structure": "a calculated one from the Alexandria database"}, "ground_state": {"method": "r²SCAN", "program": "our DFT code", "energy_above_hull_meV_per_atom": 29, "magnetic_order": "ferrimagnetic", "kind_of_order_is_decided_in_this_method": false}, "notes_on_the_results": {"notes": ["The remaining notes are on the crystal's structure and ground state.", "The magnetic order is undecided, since the lowest states are too close to rank with confidence.", "Spin–orbit coupling takes the ground state's density of states at the Fermi level from 0.55 to 0.78 per eV per atom. So large a change may come from a sharp peak, and is then unreliable."]}, "run_times": {"this_property": ["Our DFT code, r²SCAN single point with Bader charges (16 atoms, 240 k-points, spin-polarised): 7.5 min on 16 vCPUs (Intel Xeon)."]}}